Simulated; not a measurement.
{"formula": "TiWB4", "space_group": "Immm", "property": "plasma frequency and Fermi velocity", "method": {"name": "r²SCAN", "program": "The DFT code and BoltzTraP2 26.3.1", "known_error": "In our tests on 28 metals, its plasma frequencies missed the measured ones by 13% in the median and were mostly too high, most of all in the magnets Fe and FeSn, at 1.7 and 2.6 times the measured."}, "notes": ["BoltzTraP2 interpolated the bands from 1718 irreducible k-points. The sums over the Fermi surface are at 300 K, without spin–orbit coupling. The plasma frequency is Drude's, unscreened. All electrons are taken to have one mean free path λ, which isn't calculated. Correlations that make electrons heavier are left out."], "values": {"plasma_frequency_eV": 6.89, "rms_fermi_velocity_1e5_m_per_s": 7.09, "resistivity_times_mean_free_path_1e-16_ohm_m2": 7.67, "lowest_plasma_frequency_eV": 6.23, "highest_plasma_frequency_eV": 7.3, "resistivity_times_mean_free_path_along_best_axis_1e-16_ohm_m2": 6.67, "resistivity_times_mean_free_path_along_worst_axis_1e-16_ohm_m2": 9.14}, "structure": {"cell": {"a": 3.044, "b": 5.264, "c": 6.407}, "sites": [["Ti", "2a", 0, 0, 0], ["W", "2c", 0.5, 0.5, 0], ["B", "8l", 0, 0.3341, 0.2531]], "relaxed_in": "r²SCAN", "starting_structure": "a calculated one from the Alexandria database"}, "ground_state": {"method": "r²SCAN", "program": "dft", "energy_above_hull_meV_per_atom": 87, "magnetic_order": "none"}, "notes_on_the_results": {"notes": ["The plasma frequency is 7.30 eV along c, 7.10 along b and 6.23 along a, with a root mean square of 6.89. On their own k-mesh, these sums have 0.31 states per eV and atom at the Fermi level.", "The resistivity times λ is 6.67 × 10⁻¹⁶ Ω m² along c, 7.59 along b and 9.14 along a, with a harmonic mean of 7.67."]}, "run_times": {"this_property": ["r²SCAN single point with band energies, 3 runs (6 atoms, 864 k-points): from 10 s (bands at 244 k-points) to 15 s (bands at 320 k-points) on 4 vCPUs (AMD EPYC), summing to 39 s.", "r²SCAN single point with band energies, 2 runs (6 atoms, 864 k-points): 7 s (bands at 645 k-points) and 10 s (bands at 1,718 k-points) on 16 vCPUs (AMD EPYC).", "BoltzTraP2, band interpolation and Boltzmann transport, 3 runs (6 atoms, 4 bands): from 11 s (244 irreducible k-points) to 26 s (1,718 irreducible k-points) on 4 vCPUs (AMD EPYC), summing to 49 s.", "Together these used 10 vCPU-minutes."]}}